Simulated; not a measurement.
{"formula": "Al5As2PSe3", "space_group": "Pmm2", "property": "infrared spectrum", "method": {"name": "r²SCAN, from the harmonic vibrations at Γ and the Born charges", "program": "dft", "known_error": "In our tests of r²SCAN on 200 measured infrared and Raman lines of 41 crystals, half of the frequencies were within 1.6% and nine in ten within 7%, soft ones worst, but no intensity was compared with a measurement."}, "notes": ["By symmetry, the optical modes are 4A2, seen in Raman spectra alone; and 10A1 + 6B1 + 10B2, seen in both Raman and infrared spectra.", "Only a few kinds of bond are examined in naming a mode's motion, so it may also stretch others.", "The lines are at their harmonic, transverse frequencies. Stability away from Γ wasn't calculated. Intensities are areas, averaged over directions and for a mole of the formula as it's written. A relative one has the largest as 100, and is null where symmetry forbids the line. Brackets give the direction of the field that is absorbed. Only the main shares of the kinetic energy are given.", "The remaining notes are on the crystal's structure and ground state.", "The gap in r²SCAN is typically 20 to 30% too narrow, by our tests."], "caution": "Some of these results are doubtful; see the notes after them.", "values": {"infrared_active_lines": 26, "strongest_line_cm-1": 354, "its_intensity_km_per_mol": 655, "total_intensity_km_per_mol": 4214, "highest_polar_longitudinal_frequency_cm-1": 457, "lines": [{"frequency_cm-1": 54, "symmetry": "B1 (∥ a)", "relative_intensity": 1, "raman_active": true, "kinetic_energy": "Se 85%"}, {"frequency_cm-1": 56, "symmetry": "A2", "relative_intensity": null, "raman_active": true, "kinetic_energy": "Se 49%, As 27%, Al 25%"}, {"frequency_cm-1": 73, "symmetry": "B2 (∥ b)", "relative_intensity": 0, "raman_active": true, "kinetic_energy": "Se 64%, Al 19%, As 16%"}, {"frequency_cm-1": 92, "symmetry": "B1 (∥ a)", "relative_intensity": 0, "raman_active": true, "kinetic_energy": "Se 45%, Al 29%, As 19%"}, {"frequency_cm-1": 105, "symmetry": "A1 (∥ c)", "relative_intensity": 0, "raman_active": true, "kinetic_energy": "Se 70%, Al 15%"}, {"frequency_cm-1": 106, "symmetry": "A2", "relative_intensity": null, "raman_active": true, "kinetic_energy": "As 48%, Al 26%, Se 26%"}, {"frequency_cm-1": 110, "symmetry": "B2 (∥ b)", "relative_intensity": 0, "raman_active": true, "kinetic_energy": "Se 47%, As 27%, Al 24%"}, {"frequency_cm-1": 110, "symmetry": "A1 (∥ c)", "relative_intensity": 1, "raman_active": true, "kinetic_energy": "Se 59%, As 19%, Al 17%"}, {"frequency_cm-1": 130, "symmetry": "B1 (∥ a)", "relative_intensity": 0, "raman_active": true, "kinetic_energy": "Al 44%, P 36%, As 20%"}, {"frequency_cm-1": 147, "symmetry": "B2 (∥ b)", "relative_intensity": 0, "raman_active": true, "kinetic_energy": "As 53%, Se 25%, Al 22%"}, {"frequency_cm-1": 155, "symmetry": "A1 (∥ c)", "relative_intensity": 0, "raman_active": true, "kinetic_energy": "As 38%, Se 35%, Al 24%"}, {"frequency_cm-1": 165, "symmetry": "B2 (∥ b)", "relative_intensity": 0, "raman_active": true, "kinetic_energy": "Se 49%, Al 22%"}, {"frequency_cm-1": 179, "symmetry": "A1 (∥ c)", "relative_intensity": 0, "raman_active": true, "kinetic_energy": "Se 54%, As 36%"}, {"frequency_cm-1": 236, "symmetry": "B2 (∥ b)", "relative_intensity": 2, "raman_active": true, "kinetic_energy": "Se 35%, P 28%, As 19%"}, {"frequency_cm-1": 254, "symmetry": "A1 (∥ c)", "relative_intensity": 0, "raman_active": true, "kinetic_energy": "As 41%, P 29%, Al 19%"}, {"frequency_cm-1": 281, "symmetry": "B1 (∥ a)", "relative_intensity": 78, "raman_active": true, "kinetic_energy": "Al 73%, Se 27%", "motion": "stretches Al–Se"}, {"frequency_cm-1": 284, "symmetry": "A2", "relative_intensity": null, "raman_active": true, "kinetic_energy": "Al 74%, Se 25%", "motion": "stretches Al–Se"}, {"frequency_cm-1": 331, "symmetry": "B2 (∥ b)", "relative_intensity": 4, "raman_active": true, "kinetic_energy": "Al 72%, As 18%"}, {"frequency_cm-1": 339, "symmetry": "A1 (∥ c)", "relative_intensity": 94, "raman_active": true, "kinetic_energy": "Al 73%, As 16%", "motion": "stretches Al–Se"}, {"frequency_cm-1": 342, "symmetry": "B2 (∥ b)", "relative_intensity": 0, "raman_active": true, "kinetic_energy": "Al 86%"}, {"frequency_cm-1": 354, "symmetry": "B1 (∥ a)", "relative_intensity": 57, "raman_active": true, "kinetic_energy": "Al 73%, As 25%"}, {"frequency_cm-1": 354, "symmetry": "B2 (∥ b)", "relative_intensity": 100, "raman_active": true, "kinetic_energy": "Al 80%"}, {"frequency_cm-1": 355, "symmetry": "A2", "relative_intensity": null, "raman_active": true, "kinetic_energy": "Al 75%, As 24%"}, {"frequency_cm-1": 380, "symmetry": "A1 (∥ c)", "relative_intensity": 5, "raman_active": true, "kinetic_energy": "Al 88%"}, {"frequency_cm-1": 386, "symmetry": "A1 (∥ c)", "relative_intensity": 0, "raman_active": true, "kinetic_energy": "Al 94%"}, {"frequency_cm-1": 405, "symmetry": "B2 (∥ b)", "relative_intensity": 100, "raman_active": true, "kinetic_energy": "Al 76%, Se 16%", "motion": "stretches Al–Se"}, {"frequency_cm-1": 412, "symmetry": "B1 (∥ a)", "relative_intensity": 83, "raman_active": true, "kinetic_energy": "Al 51%, P 48%", "motion": "stretches Al–P"}, {"frequency_cm-1": 414, "symmetry": "A1 (∥ c)", "relative_intensity": 87, "raman_active": true, "kinetic_energy": "P 49%, Al 49%", "motion": "stretches Al–P"}, {"frequency_cm-1": 430, "symmetry": "A1 (∥ c)", "relative_intensity": 10, "raman_active": true, "kinetic_energy": "Al 88%", "motion": "stretches Al–Se"}, {"frequency_cm-1": 445, "symmetry": "B2 (∥ b)", "relative_intensity": 16, "raman_active": true, "kinetic_energy": "Al 57%, P 39%", "motion": "stretches Al–P"}]}, "structure": {"cell": {"a": 3.923, "b": 11.793, "c": 5.609}, "sites": [["Al", "1a", 0, 0, 0], ["Al", "2g", 0, 0.3412, 0.0043], ["Al", "2h", 0.5, 0.1637, 0.5115], ["As", "2g", 0, 0.1695, 0.2539], ["P", "1c", 0.5, 0, 0.7572], ["Se", "1b", 0, 0.5, 0.2478], ["Se", "2h", 0.5, 0.3379, 0.7401]], "relaxed_in": "r²SCAN", "starting_structure": "a calculated one, made by putting other elements into a structure from the Materials Project or the Crystallography Open Database and relaxing it with the learned potential PET-OMat"}, "ground_state": {"method": "r²SCAN", "program": "dft", "energy_above_hull_meV_per_atom": 6, "magnetic_order": "none"}, "notes_on_the_results": {"notes": ["The second strongest line, at 405 cm⁻¹, is 100% as strong as the strongest, so a small error could make them change places.", "The Born charges, as means over directions and each element's atoms, are 2.32 for Al, −1.95 for As, −2.18 for P and −1.84 for Se. A line's dipole needn't follow from the mean Born charges, since their principal values run from 1.88 to 2.95 for Al and from −3.23 to −0.94 for Se."]}, "run_times": {"this_property": ["r²SCAN DFPT Γ-point phonons, permittivity and Born charges with their ground state (11 atoms, 64 k-points, further k-points of its own for the field's response): 60 s on 16 vCPUs (AMD EPYC)."]}}